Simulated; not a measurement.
{"formula": "Fe4O5", "space_group": "Cmc2_1", "property": "relaxed structure and ground state", "method": {"name": "BLYP", "program": "dft", "in_general": "The crystal is relaxed with density functional theory in a plane-wave PAW code, using BLYP, a GGA functional, with spin. DFT starts from a learned potential's guess (PET-MAD or PET-OMat) where that lies near the starting structure, and from the starting structure too where the guess goes far. A few collinear magnetic orders are tried wherever a moment survives, and the relaxation keeps the starting symmetry unless such an order lowers it. All this is at 0 K, for perfectly ordered crystals, without zero-point energy, spin–orbit coupling, a Hubbard U or long-range dispersion forces.", "caveats": ["The ground state's runs didn't search the filling of the open d or f shell, so a state of lower energy, perhaps with a gap, may have been missed."]}, "values": {"volume_Å3_per_atom": 10.28, "density_g_per_cm3": 5.45, "formation_energy_eV_per_atom": -1.203, "band_gap_eV": 0.0, "magnetic_order": "antiferromagnetic", "net_spin_moment_μB_per_formula_unit": 0.0, "largest_atomic_spin_moment_μB": 3.41}, "structure": {"cell": {"a": 2.857, "b": 10.025, "c": 12.918}, "sites": [["Fe", "4a", 0, 0.0074, 0], ["Fe", "4a", 0, 0.2466, 0.3788], ["Fe", "4a", 0, 0.2595, 0.1222], ["Fe", "4a", 0, 0.4924, 0.2505], ["O", "4a", 0, 0.086, 0.6365], ["O", "4a", 0, 0.1035, 0.8506], ["O", "4a", 0, 0.1513, 0.2486], ["O", "4a", 0, 0.3483, 0.5366], ["O", "4a", 0, 0.3743, 0.9479]], "relaxed_in": "BLYP", "starting_structure": "a measured one from the Crystallography Open Database", "before_relaxation": {"space_group": "Cmcm", "cell": {"a": 2.896, "b": 9.822, "c": 12.581}, "sites": [["Fe", "4a", 0, 0, 0], ["Fe", "4c", 0, 0.4925, 0.25], ["Fe", "8f", 0, 0.2657, 0.616], ["O", "4c", 0, 0.8236, 0.25], ["O", "8f", 0, 0.0894, 0.1423], ["O", "8f", 0, 0.354, 0.0374]]}}, "measured": ["Measured at an unlisted temperature, in space group Cmcm: a = 2.896 Å, b = 9.822 Å and c = 12.581 Å (Guignard and Crichton, Mineralogical Magazine 78, 361, 2014; COD 9017651). The relaxed volume is 3.4% larger. The relaxed crystal is less symmetric than the measured one: its cell's shape differs by strains of up to 2.5%, and its atoms are displaced by up to 0.25 Å."], "notes_on_the_results": {"notes": ["Relaxed Fe₄O₅: space group Cmc2_1, 18 atoms in the primitive cell, 10.28 Å³ per atom, 5.45 g/cm³", "The crystal began in space group Cmcm with 18 atoms in the primitive cell, and lost some of that symmetry.", "Neighbours: Fe1 and Fe2 have 6 O at 1.93 to 2.28 Å [FeO₆ octahedron, uneven bonds, angles 81 to 102°]. Fe3 has 6 O (5 at 1.96 to 2.11 and 1 at 2.53 Å) and 3 Fe at 2.86 Å [FeO₆ octahedron, uneven bonds, angles 75 to 109°]. Fe4 has 7 O (6 at 2.14 to 2.20 and 1 at 2.88 Å) and 3 Fe at 2.86 Å [1 more O at 3.19 Å]. O1, O2 and O4 have 5 Fe at 2.00 to 2.28 Å. O3 has 4 Fe (1 at 1.93, 1 at 1.96 and 2 at 2.14 Å). O5 has 6 Fe (4 at 2.07, 1 at 2.53 and 1 at 2.88 Å).", "Formation energy: −1.203 eV per atom, from ferromagnetic bcc Fe (space group Im-3m) and O₂ molecules.", "Magnetism: antiferromagnetic, with no net moment. Spins are parallel out to 2.86 Å, and opposed in all of the Fe2–Fe4 pairs at 2.97 Å and in all of the Fe1–Fe3 pairs at 2.98 Å. The pairs that O bridges at over 140° are Fe–O–Fe at 4.13 Å (151 to 173°), all opposed. The moments within atomic spheres, whose radii are about 0.4 of each atom's shortest bond and so grow with it, are Fe1 ±3.39, Fe4 ±3.41, Fe2 ±3.34, Fe3 ±3.29, O3 ±0.10, O2 ±0.04, O1 ±0.16 μB.", "This is the lowest state found from 72 collinear starts. On one structure from earlier in the search, far from the final one, rougher runs with fewer k-points give the states these energies in meV per Fe, by the share of Fe–Fe pairs that are opposed: this order (none at 2.86 Å, half at 2.92 Å, all at 2.98 Å, all at 3.26 Å, half at 4.08 Å and all at 4.13 Å), −204; none at 2.86 Å, half at 2.92 Å, all at 2.98 Å, none at 3.26 Å, half at 4.08 Å and all at 4.13 Å, −188; none at 2.86 Å, all at 2.92 Å, all at 2.98 Å, all at 3.26 Å, all at 4.08 Å and all at 4.13 Å, −183; all at 2.86 Å, none at 2.92 Å, none at 2.98 Å, half at 3.26 Å, all at 4.08 Å and all at 4.13 Å, −168; parallel, 0. With each relaxed and with the full k-points, this state lies 150 meV per Fe below parallel spins. The list leaves out further states, from −160 up.", "Band gap (BLYP): none, so it is a metal. The density of states at the Fermi level, averaged over about 0.1 eV, is 0.38 per eV per atom."]}, "run_times": {"this_calculation": ["BLYP single point, 62 runs (18 atoms): from 10 s (120 k-points, light settings) to 84 s (120 k-points, spin-polarised, light settings) on 4 vCPUs, summing to 36 min.", "BLYP single point, 23 runs (spin-polarised): from 6 s (36 atoms, 60 k-points, light settings) to 67 s (36 atoms, 90 k-points, light settings) on 16 vCPUs, summing to 7.0 min.", "BLYP relaxation, 14 runs (spin-polarised): from 15 s (18 atoms, 216 k-points, 7 steps) to 1.7 min (18 atoms, 216 k-points, 11 steps) on 16 vCPUs, summing to 10 min.", "BLYP single point with band energies (18 atoms, 480 k-points, bands at 341 k-points, spin-polarised): 60 s on 16 vCPUs (AMD EPYC).", "Together these used 7.2 vCPU-hours."]}}